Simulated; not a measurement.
{"formula": "Ca2Ag7", "space_group": "Cmcm", "property": "relaxed structure and formation energy", "method": {"name": "r²SCAN", "program": "dft", "known_error": "On alloys and other crystals with few anions or none in our tests, it missed measured formation enthalpies by 0.05 eV per atom and volumes by 1.5% on average. Its competing phases and elements may have used one too. Put on one zero, their energies agreed within 0.13 meV per atom in nine of ten, but about one magnetic run in fifty ended in another state."}, "notes": ["A learned potential took the relaxation's first steps, and DFT finished it. No distortion of lower symmetry was looked for, except any that an order of spins or orbitals brings, so the crystal may be unstable against one.", "The hull is built from a list of measured and predicted phases of these elements, in the same method. Most of those were relaxed by a learned potential and then loosely by DFT, which in a few left the potential's cell as it was.", "In our tests the cohesive energies of 22 transition metals missed by 0.4 eV per atom on average, and a compound carries its elements' errors in proportion.", "The states at the Fermi level are averaged over about 0.1 eV.", "A label such as Ag1 counts that element's sites, in the structure's order.", "The formation energy is relative to fcc Ca and fcc Ag.", "Our list of phases has no other structure of this formula, so none was compared."], "values": {"formation_energy_eV_per_atom": -0.22, "energy_above_hull_meV_per_atom": 0, "cohesive_energy_eV_per_atom": 2.91, "band_gap_eV": 0.0, "states_at_fermi_level_per_eV_per_atom": 0.34, "unenhanced_sommerfeld_coefficient_mJ_per_K2_per_mol_of_atoms": 0.8, "density_g_per_cm3": 7.53, "volume_Å3_per_atom": 20.46, "magnetic_order": "none", "dimensions_of_bonding": 3, "is_polar": false, "nearest_neighbours_Å": {"Ag–Ag": 2.73, "Ca–Ag": 3.18}, "neighbours": {"Ca": "14 Ag at 3.18 to 3.39 Å and 2 Ca at 3.77 and 3.82 Å", "Ag1": "8 Ag (2 at 2.73, 2 at 2.75 and 4 at 2.90 Å) and 4 Ca (2 at 3.33 and 2 at 3.39 Å) [icosahedron]", "Ag2": "8 Ag at 2.73 to 2.92 Å and 4 Ca (2 at 3.33 and 2 at 3.35 Å) [icosahedron]", "Ag3": "8 Ag at 2.83 to 3.20 Å and 4 Ca (1 at 3.18, 2 at 3.22 and 1 at 3.26 Å)"}, "lowest_mixture_of_other_formulas": [{"formula": "CaAg5", "space_group": "P6/mmm", "share_of_atoms": 0.667, "formation_energy_eV_per_atom": -0.155, "structure_is_by_analogy": true}, {"formula": "CaAg2", "space_group": "Imma", "share_of_atoms": 0.333, "formation_energy_eV_per_atom": -0.28, "structure_is_from": "the Materials Project"}], "energy_above_that_mixture_meV_per_atom": -23}, "measured": ["The measured enthalpy of formation is −0.195 eV per atom, by solution calorimetry, taken here to be of the form with space group Cmcm (quoted by Antonyshyn et al., Science and Technology of Advanced Materials, 2019).", "A measured enthalpy of formation is usually for about 298 K, and from the elements in their standard states. It includes zero-point motion and the heat that the compound and its elements take up from 0 K, which a calculated formation energy leaves out.", "Measured: formation enthalpy -0.1948 eV/atom (Yb2Ag7 type, orthorhombic, solution calorimetry).", "Measured: formation enthalpy -169 kJ/mol (by solution calorimetry).", "Measured: formation enthalpy -169.2 kJ/mol (Yb2Ag7 type, orthorhombic, solution calorimetry)."], "structure": {"cell": {"a": 9.471, "b": 5.522, "c": 14.081}, "sites": [["Ca", "8f", 0, 0.1779, 0.1143], ["Ag", "4c", 0, 0.671, 0.25], ["Ag", "8g", 0.249, 0.9212, 0.25], ["Ag", "16h", 0.165, 0.3301, 0.5764]], "relaxed_in": "r²SCAN", "before_relaxation": {"source": "a calculated one from the Materials Project", "space_group": "Cmcm", "cell": {"a": 9.47, "b": 5.531, "c": 14.09}, "sites": [["Ca", "8f", 0, 0.1774, 0.1142], ["Ag", "4c", 0, 0.6712, 0.25], ["Ag", "8g", 0.2488, 0.9221, 0.25], ["Ag", "16h", 0.1647, 0.3294, 0.5761]]}}, "notes_on_the_results": {"notes": ["The relaxed crystal is itself among the listed phases, one from the Materials Project, and the Materials Project or the COD lists a sample in its space group.", "No lower state came from starting with parallel spins."]}, "run_times": {"relaxation_and_ground_state": ["r²SCAN single point, 2 runs (18 atoms): 24 s (96 k-points, light settings) and 27 s (32 k-points, spin-polarised) on 4 vCPUs (AMD EPYC).", "r²SCAN single point, 3 runs (18 atoms): from 13 s (96 k-points, spin-polarised, light settings) to 21 s (252 k-points) on 16 vCPUs (AMD EPYC), summing to 53 s.", "r²SCAN relaxation, 2 runs (18 atoms, 4 steps): 15 s (147 k-points) and 25 s (252 k-points) on 16 vCPUs (AMD EPYC).", "r²SCAN single point with band energies (18 atoms, 147 k-points, bands at 111 k-points): 30 s on 16 vCPUs (AMD EPYC).", "Together these used 36 vCPU-minutes."]}}